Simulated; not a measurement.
{"formula": "Li(NH3)BH4", "space_group": "Pnma", "property": "point defect", "of": {"defect": "C on N's site"}, "method": {"name": "HSE06 supercell at one k-point, with the atoms held where r²SCAN+rVV10 left them after a search in PBEsol, and corrected for its size", "program": "VASP 6.6.1, with our DFT code for the band gap and the permittivities, and pydefect 0.10.1 for the correction", "known_error": "Only two deep acceptors' levels were checked, which were 0.06 and 0.13 eV deeper than measured."}, "notes": ["Charges from +1 to −1 were calculated, in a supercell of 160 atoms whose images lie 10.5 Å apart. There, at one mean-value k-point, away from Γ, VASP relaxed ten defect structures with PBEsol, and then, with r²SCAN+rVV10, the best at each charge that the defect held. A relaxation stops, often at its first step in the second functional, once it is predicted to gain under 4 meV more in the first or 8 meV in the second, and that gain is counted. One that runs out of steps may have up to 50 meV left. The size correction (after Kumagai and Oba) uses a static permittivity of 3.2 to 8.5 by axis.", "Only the nearest neighbours are listed, so longer bonds may be left out.", "The remaining notes are on the crystal's structure and ground state.", "The gap in r²SCAN+rVV10 is typically 20 to 30% too narrow, by our tests."], "caution": "Some of these results are doubtful; see the notes after them.", "structure": {"cell": {"a": 5.673, "b": 4.392, "c": 14.001}, "sites": [["Li", "4c", 0.1235, 0.25, 0.0737], ["B", "4c", 0.0785, 0.25, 0.8998], ["N", "4c", 0.4235, 0.25, 0.15], ["H", "4c", 0.2629, 0.25, 0.9454], ["H", "4c", 0.3876, 0.25, 0.2212], ["H", "4c", 0.408, 0.25, 0.5459], ["H", "8d", 0.0291, 0.0666, 0.3616], ["H", "8d", 0.0714, 0.0261, 0.8487]], "relaxed_in": "r²SCAN+rVV10", "starting_structure": "a calculated one from the Materials Project"}, "values": {"host_band_gap_eV": 7.38, "stable_charges": [1, 0, -1], "transition_levels": [{"charges": "+1/0", "above_valence_band_eV": 3.91, "below_conduction_band_eV": 3.47}, {"charges": "0/-1", "above_valence_band_eV": 5.16, "below_conduction_band_eV": 2.22}]}, "ground_state": {"method": "r²SCAN+rVV10", "program": "our DFT code", "energy_above_hull_meV_per_atom": 0, "magnetic_order": "none"}, "notes_on_the_results": {"notes": ["VASP then ran HSE06 on three of the defect's structures and on the perfect cell, with the atoms held. Those are the states that were stable in r²SCAN or might become so, and the hybrid hasn't tested any other charge. The valence-band top is the perfect cell's highest level, moved by r²SCAN's step from its k-point to the true top, and the gap of 7.4 eV is HSE06's by our DFT code.", "As the Fermi level rises through the gap, the defect's charge goes from +1 to 0, then −1. (+1/0) lies 3.91 eV above the valence-band top and 3.47 eV below the conduction-band bottom. (0/−1) lies 5.16 eV above the valence-band top and 2.22 eV below the conduction-band bottom.", "Counting from the valence-band top, the study from r²SCAN+rVV10's energies, in the same gap, has (+1/0) at 3.70 eV; (0/−1) at 5.18 eV.", "At a charge of −1, it has 3 H at 1.10 Å, where N had 3 H at 1.02 Å, and lies 0.3 Å off the site. At a charge of 0, with one unpaired electron and 80% of the atoms' spin on one B, it has 4 H at 1.09 Å, where N had 3 H at 1.02 Å, and 2 H atoms have moved 1.7 to 2.0 Å off their sites. At a charge of +1, it has 4 H at 1.08 to 1.13 Å, where N had 3 H at 1.02 Å, and lies 0.9 Å off the site, and 3 H atoms have moved 1.2 to 1.6 Å towards the defect's site.", "HSE06 often makes so wide a gap too narrow, by a few tenths of an eV or, in the widest, by over 2 eV, so levels may lie further from one edge or both than is given, and one just inside the true gap may be missed."]}, "run_times": {"this_property": ["Our DFT code, r²SCAN single point (40 atoms, 24 k-points): 7 s on 4 vCPUs (Intel Xeon 6975P-C).", "Our DFT code, r²SCAN single point (40 atoms, 112 k-points): 5 s on 16 vCPUs (AMD EPYC).", "Our DFT code, r²SCAN single point with band energies, 3 runs (40 atoms): from 12 s (64 k-points, bands at 4 k-points) to 17 s (24 k-points, bands at 78 k-points) on 4 vCPUs, summing to 42 s.", "Our DFT code, HSE06 single point (40 atoms, 18 k-points): 31 s on 16 vCPUs (AMD EPYC).", "Our DFT code, r²SCAN DFPT Γ-point phonons, permittivity and Born charges with their ground state (40 atoms, 24 k-points, further k-points of its own for the field's response): 2.1 min on 4 vCPUs (Intel Xeon Platinum 8488C).", "pydefect, finite-size charge corrections, 11 runs: 2 to 4 s each on 4 vCPUs, summing to 35 s.", "Its runs, timed or not, include those on the perfect crystal, and the semilocal search for the defect's structures."]}}